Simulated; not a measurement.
{"material": "amorphous SiO₂/largely crystalline HfO₂ with an oxide layer of 50% Pa and 50% Ti, at 3.6×10¹⁴ cations/cm²", "family": "thinner and thicker dipole layers between amorphous silica and largely crystalline hafnia", "design": {"dopant": "Pa", "codopant": "Ti", "share": 50, "cations": 4}, "added_cations_1e14_per_cm2": {"Pa": 1.81, "Ti": 1.81}, "method": "Learned potentials made this structure. NEP89 quenched the two films, and PET-MAD relaxed them, and then, with every mass set to 25 u, melted the middle of the stack at 5000 K, held it at 3200 K for 4.5 ps, cooled it to 1400 K in 9 ps and then to 100 K, and relaxed it. r²SCAN at 500 eV (PAW, Γ point, dipole correction) then relaxed it for up to 12 steps, towards 0.12 eV/Å. Atoms tagged 0 stayed where the potentials put them, and those tagged 2 moved as one body. The undoped stacks' and crystalline oxides' values were calculated beforehand in the DFT code, with the same PAW files. A threshold shift is the vacuum step of a blank, which is the same stack with a layer of HfO₂, less this stack's. The blank's layer has as many cations as this one. What HSE06 adds to the blank is taken from a blank with eight. No cell was tested for whether bonds still join the silica to the hafnia.", "check_against_measurements": "At this dose the method failed its check. With La, Al and Y, mean shifts from the blank were 0.165 V off, where predicting no shift gives 0.166, though the three came out in the measured order. From the stack with no layer, which wasn't the check's zero, they were 0.05 V off. The measured values were interpolated or scaled from other doses, and the other elements and quantities are unchecked at this one. No measured shift was compared for Pa. Measured with Ti alone, in other stacks: about +0.25 V for 1 nm of its oxide (Maeng et al., Applied Physics Letters 96, 082905, 2010).", "limits": "There is no silicon channel, gate metal or fixed charge, and the layer was put at the interface by hand. The potentials have no explicit long-range electrostatics. PET-MAD's energies favour large dipoles more than r²SCAN's do, so it probably exaggerates differences between layers. The slab's free faces can set its gap. The melt's height is fixed by an assumed volume for each oxide, which the added thickness mostly repeats.", "note": "This is one small glass. Its step scatters from glass to glass by 0.6 to 1.2 V, depending on the layer, so only the mean of many is a prediction. A state's shares are as the DFT code divides it among the atoms, and another division would give other shares.", "zero_of_the_shifts": "The blank only adds HfO₂ to HfO₂, which should shift nothing, yet its vacuum step lies 0.21 ± 0.05 V from that of the stack with no layer, for an unknown cause. So the zero of these shifts is unsure by about that much, and those from the blank were mostly more negative than the measured ones. This layer's mean shift is negative from the blank and positive from the stack with no layer, so the calculation doesn't show which way it moves a threshold.", "threshold_shift_of_all_cells_V": {"mean": -0.113, "standard_error": 0.058, "cells": 128, "mean_from_the_stack_with_no_layer": 0.1}, "r2SCAN": {"vacuum_step_hafnia_less_silica_eV": -2.191, "slab_gap_eV": 3.261, "highest_filled_state_shares": {"O": 0.94, "Si": 0.01, "Hf": 0.02, "Ti": 0.02, "Pa": 0.01}, "lowest_empty_state_shares": {"O": 0.11, "Si": 0.0, "Hf": 0.01, "Ti": 0.01, "Pa": 0.87}, "threshold_shift_V": 0.325, "largest_force_left_eV_per_angstrom": 0.084, "dopants": {"Pa": {"effective_coordination_number": 4.26, "oxygen_bond_angstrom": 2.103, "share_of_its_oxygens_on_Si": 0.3, "share_of_its_oxygens_on_Hf": 0.8}, "Ti": {"effective_coordination_number": 3.64, "oxygen_bond_angstrom": 1.832, "share_of_its_oxygens_on_Si": 0.5, "share_of_its_oxygens_on_Hf": 0.62}}, "Si_O_Si_bridges": 42, "oxygens_on_one_Si": 12, "O_O_bonds": 0}, "structure_from_the_learned_potentials": {"cell_angstrom": [10.5, 10.5, 28.0], "elements": "O Si O O Si Si O O O O O Si O Si O Si O O Si O O O O Si Si O Si O Si O Si O O O Si Si O O Si O O O Si O Si O Si Si Si O O O Si Si O O O Si O O O O O O O Si O O O O O O O O O Hf Hf O O O O O O O O Hf O O O O O O O Hf O O O O O O Hf Hf O O O O Hf O Hf Hf O O O Hf Hf O O O O Hf O O O Hf O Hf O O O Hf Hf Hf O Hf O Hf O Hf Hf Hf Hf O O Hf O Ti O Pa O Pa O O Ti O O O O", "tags": "1000001100100110001011011011110010101011100100010011000011100010000010102122111222221221122212122111122111111221111212211121222222222211112211111111111111111", "positions_angstrom": [[8.321, 9.427, 9.657], [5.124, 1.172, 6.229], [5.323, 3.706, 8.567], [8.865, 1.651, 5.932], [7.66, 2.62, 6.451], [10.136, 1.412, 6.902], [4.756, 1.16, 12.809], [3.233, 0.522, 10.517], [8.237, 4.099, 6.198], [4.528, 6.225, 8.573], [4.482, 1.314, 15.555], [8.641, 9.618, 8.059], [7.549, 8.554, 5.207], [1.656, 0.382, 11.041], [0.728, 1.446, 10.277], [0.167, 6.698, 8.593], [8.772, 8.165, 7.357], [3.753, 8.69, 9.034], [2.83, 9.917, 9.358], [9.89, 0.076, 7.78], [0.632, 3.989, 10.122], [9.774, 1.899, 12.982], [0.75, 8.021, 7.797], [0.732, 6.91, 11.422], [7.24, 10.252, 15.998], [2.434, 0.303, 8.093], [7.134, 8.862, 10.662], [7.624, 8.053, 11.992], [2.023, 4.524, 10.792], [3.266, 4.163, 9.858], [5.025, 7.752, 8.617], [9.002, 6.321, 5.388], [5.88, 1.906, 10.308], [10.246, 2.674, 7.93], [8.618, 2.558, 12.065], [6.013, 2.256, 8.764], [7.244, 1.786, 12.419], [3.163, 4.462, 7.17], [10.369, 2.658, 9.634], [2.214, 3.834, 12.248], [6.245, 10.067, 11.266], [3.552, 1.296, 5.849], [1.809, 5.321, 6.867], [7.042, 9.144, 14.785], [9.44, 5.14, 6.417], [1.423, 5.681, 8.42], [2.34, 0.419, 6.483], [9.445, 5.129, 13.218], [8.935, 7.883, 5.748], [7.305, 10.165, 7.334], [1.48, 9.47, 10.196], [1.584, 0.249, 12.626], [4.047, 4.688, 8.562], [1.264, 8.144, 6.248], [5.156, 1.198, 7.867], [0.493, 4.634, 6.147], [6.179, 7.926, 9.733], [5.951, 1.091, 11.71], [8.956, 2.554, 10.453], [9.471, 5.82, 7.894], [0.996, 1.225, 6.077], [10.416, 8.448, 5.344], [10.415, 5.7, 12.118], [2.024, 6.709, 6.001], [6.22, 2.295, 5.739], [6.49, 9.203, 6.286], [7.465, 2.416, 8.055], [5.609, 8.139, 7.142], [10.35, 7.19, 10.079], [2.268, 9.375, 5.96], [2.095, 6.147, 10.992], [5.518, 10.246, 5.551], [4.392, 5.109, 22.743], [5.324, 1.517, 19.186], [6.876, 10.358, 20.975], [8.351, 3.358, 22.362], [9.896, 6.833, 18.592], [10.256, 6.821, 16.611], [8.773, 6.42, 14.017], [1.626, 3.355, 20.976], [4.394, 8.607, 22.74], [6.873, 3.359, 20.98], [9.598, 3.367, 20.775], [4.394, 1.608, 22.74], [9.904, 3.606, 17.104], [5.761, 5.109, 21.27], [4.351, 10.36, 20.783], [8.714, 9.98, 16.706], [2.008, 1.868, 14.571], [1.626, 6.855, 20.979], [1.952, 1.603, 22.79], [9.646, 1.61, 22.728], [4.793, 6.965, 17.004], [0.513, 5.105, 21.261], [7.402, 6.655, 16.177], [7.206, 8.609, 22.791], [1.951, 5.103, 22.791], [8.21, 1.28, 18.774], [5.595, 8.367, 19.179], [2.999, 5.024, 18.662], [0.345, 0.668, 14.089], [0.516, 8.604, 21.259], [4.348, 6.86, 20.784], [3.188, 8.778, 18.418], [0.157, 8.678, 19.063], [1.342, 9.739, 15.34], [8.842, 5.138, 16.034], [0.378, 5.134, 19.175], [3.804, 6.892, 18.772], [0.516, 1.604, 21.258], [7.207, 1.607, 22.79], [2.492, 6.722, 14.753], [8.433, 4.119, 12.501], [9.028, 9.932, 18.649], [4.539, 3.38, 18.637], [1.952, 8.606, 22.79], [8.184, 8.081, 18.661], [6.875, 6.858, 20.98], [1.629, 10.356, 20.973], [6.752, 6.765, 17.987], [9.725, 9.452, 14.019], [5.793, 3.448, 17.158], [9.645, 5.11, 22.736], [9.026, 3.018, 18.781], [9.646, 8.606, 22.731], [8.352, 6.856, 22.363], [4.346, 3.363, 20.785], [9.599, 6.859, 20.774], [7.204, 5.108, 22.793], [3.097, 3.354, 22.369], [8.352, 10.356, 22.36], [5.763, 1.607, 21.268], [9.602, 10.359, 20.774], [3.098, 10.354, 22.366], [8.319, 5.365, 18.236], [5.968, 2.855, 15.338], [3.917, 9.336, 14.545], [1.447, 3.669, 18.075], [3.098, 6.854, 22.369], [5.764, 8.608, 21.268], [4.706, 10.1, 18.544], [5.567, 5.396, 19.118], [7.57, 4.024, 15.138], [4.274, 7.518, 15.085], [2.948, 2.395, 18.108], [7.295, 7.681, 13.778], [10.338, 4.585, 14.476], [2.291, 4.097, 14.353], [7.188, 1.243, 15.443], [0.538, 8.004, 14.692], [0.956, 7.988, 12.571], [0.299, 2.088, 19.058], [3.638, 0.645, 14.238], [1.92, 4.373, 16.3], [6.046, 9.933, 17.097], [4.328, 3.911, 14.523], [5.669, 6.95, 13.816]]}, "structure_after_r2SCAN": {"cell_angstrom": [10.5, 10.5, 28.0], "elements": "O Si O O Si Si O O O O O Si O Si O Si O O Si O O O O Si Si O Si O Si O Si O O O Si Si O O Si O O O Si O Si O Si Si Si O O O Si Si O O O Si O O O O O O O Si O O O O O O O O O Hf Hf O O O O O O O O Hf O O O O O O O Hf O O O O O O Hf Hf O O O O Hf O Hf Hf O O O Hf Hf O O O O Hf O O O Hf O Hf O O O Hf Hf Hf O Hf O Hf O Hf Hf Hf Hf O O Hf O Ti O Pa O Pa O O Ti O O O O", "tags": "1000001100100110001011011011110010101011100100010011000011100010000010102122111222221221122212122111122111111221111212211121222222222211112211111111111111111", "positions_angstrom": [[8.297, 9.467, 9.659], [5.124, 1.172, 6.229], [5.323, 3.706, 8.567], [8.865, 1.651, 5.932], [7.66, 2.62, 6.451], [10.136, 1.412, 6.902], [4.721, 1.275, 12.796], [3.173, 0.52, 10.524], [8.237, 4.099, 6.198], [4.528, 6.225, 8.573], [4.391, 1.524, 15.565], [8.641, 9.618, 8.059], [7.549, 8.554, 5.207], [1.59, 0.363, 11.009], [0.64, 1.419, 10.265], [0.167, 6.698, 8.593], [8.772, 8.165, 7.357], [3.753, 8.69, 9.034], [2.812, 9.906, 9.356], [9.89, 0.076, 7.78], [0.634, 3.977, 10.079], [9.748, 2.035, 12.99], [0.75, 8.021, 7.797], [0.635, 6.874, 11.4], [7.176, 10.568, 15.908], [2.434, 0.303, 8.093], [7.106, 8.91, 10.659], [7.651, 8.172, 12.008], [2.0, 4.516, 10.763], [3.274, 4.186, 9.87], [5.025, 7.752, 8.617], [9.002, 6.321, 5.388], [5.858, 1.925, 10.306], [10.246, 2.674, 7.93], [8.564, 2.632, 12.063], [6.013, 2.256, 8.764], [7.239, 1.776, 12.395], [3.163, 4.462, 7.17], [10.331, 2.663, 9.624], [2.158, 3.805, 12.212], [6.166, 10.085, 11.262], [3.552, 1.296, 5.849], [1.809, 5.321, 6.867], [6.953, 9.453, 14.718], [9.44, 5.14, 6.417], [1.423, 5.681, 8.42], [2.34, 0.419, 6.483], [9.328, 5.207, 13.204], [8.935, 7.883, 5.748], [7.305, 10.165, 7.334], [1.447, 9.448, 10.168], [1.476, 0.251, 12.593], [4.047, 4.688, 8.562], [1.264, 8.144, 6.248], [5.156, 1.198, 7.867], [0.493, 4.634, 6.147], [6.172, 7.937, 9.745], [5.922, 1.118, 11.704], [8.924, 2.641, 10.461], [9.471, 5.82, 7.894], [0.996, 1.225, 6.077], [10.416, 8.448, 5.344], [10.304, 5.648, 12.047], [2.024, 6.709, 6.001], [6.22, 2.295, 5.739], [6.49, 9.203, 6.286], [7.465, 2.416, 8.055], [5.609, 8.139, 7.142], [10.292, 7.194, 10.059], [2.268, 9.375, 5.96], [2.025, 6.135, 11.022], [5.518, 10.246, 5.551], [4.215, 5.499, 22.672], [5.186, 1.9, 19.11], [6.699, 10.748, 20.904], [8.174, 3.748, 22.291], [9.739, 7.205, 18.532], [10.181, 7.063, 16.579], [8.75, 6.566, 13.979], [1.449, 3.745, 20.905], [4.217, 8.997, 22.668], [6.696, 3.749, 20.908], [9.422, 3.756, 20.704], [4.217, 1.998, 22.669], [9.788, 3.956, 17.075], [5.584, 5.499, 21.198], [4.174, 10.75, 20.711], [8.672, 10.377, 16.609], [1.941, 1.987, 14.489], [1.449, 7.245, 20.907], [1.775, 1.993, 22.719], [9.469, 2.0, 22.657], [4.7, 7.282, 16.901], [0.336, 5.495, 21.19], [7.34, 7.039, 16.07], [7.029, 8.999, 22.72], [1.774, 5.492, 22.72], [8.047, 1.656, 18.704], [5.444, 8.729, 19.102], [2.836, 5.423, 18.541], [0.3, 0.768, 14.061], [0.339, 8.994, 21.188], [4.171, 7.25, 20.713], [3.092, 9.148, 18.271], [-0.007, 9.052, 18.998], [1.303, 9.848, 15.29], [8.742, 5.444, 15.982], [0.213, 5.51, 19.117], [3.687, 7.274, 18.686], [0.339, 1.994, 21.187], [7.03, 1.997, 22.718], [2.439, 6.854, 14.664], [8.292, 4.173, 12.549], [8.873, 10.32, 18.561], [4.375, 3.752, 18.574], [1.775, 8.996, 22.719], [8.036, 8.46, 18.543], [6.698, 7.248, 20.909], [1.452, 10.745, 20.902], [6.623, 7.138, 17.874], [9.678, 9.532, 14.009], [5.578, 3.78, 17.062], [9.468, 5.5, 22.664], [8.862, 3.387, 18.728], [9.469, 8.996, 22.66], [8.175, 7.246, 22.292], [4.169, 3.753, 20.714], [9.422, 7.249, 20.703], [7.027, 5.498, 22.722], [2.92, 3.744, 22.298], [8.176, 10.746, 22.289], [5.586, 1.997, 21.197], [9.425, 10.748, 20.703], [2.922, 10.744, 22.295], [8.162, 5.728, 18.162], [5.841, 3.143, 15.273], [3.877, 9.508, 14.514], [1.296, 4.024, 18.038], [2.921, 7.244, 22.298], [5.587, 8.998, 21.197], [4.598, 10.481, 18.43], [5.411, 5.783, 19.038], [7.429, 4.334, 15.154], [4.221, 7.685, 14.966], [2.772, 2.738, 18.166], [7.292, 7.917, 13.809], [10.255, 4.734, 14.468], [2.182, 4.235, 14.26], [7.08, 1.554, 15.352], [0.501, 8.115, 14.654], [0.808, 7.956, 12.55], [0.125, 2.453, 19.016], [3.599, 0.819, 14.225], [1.86, 4.446, 16.199], [6.049, 10.261, 17.082], [4.234, 4.116, 14.396], [5.675, 7.171, 13.753]]}, "run_times": ["melt and quench of 2 cells with the learned potential PET-MAD, 64 runs (157 atoms): 2,881 to 5,072 s each on 4 vCPUs (AMD EPYC, Intel Xeon).", "r²SCAN relaxation, 128 runs (157 atoms): 194 to 1,286 s each on 16 vCPUs (AMD EPYC, Intel Xeon).", "HSE06 single point, 4 runs (157 atoms): 409 to 692 s each on 16 vCPUs (AMD EPYC)."]}